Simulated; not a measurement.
{"formula": "BiCoRuO6", "space_group": "P312", "property": "band gap", "method": {"name": "HSE06, without phonons or spin–orbit coupling", "program": "dft", "known_error": "In our tests HSE06 left no gap in two magnets that are measured to have one of about 1 eV or more."}, "notes": ["The calculation keeps the crystal's symmetry, so it could miss a gap that needs orbitals or charges to order, or atoms to pair.", "Spin–orbit coupling, which is left out, can open a gap in a partly filled 4d or 5d shell.", "An atomic sphere holds only a third to three quarters of a 4d or 5d ion's spin.", "The remaining notes are on the crystal's structure and ground state.", "The magnetic orders were compared without spin–orbit coupling, which is strong on Ru, and can change which is lowest.", "r²SCAN+U can choose the wrong magnetic order, or give one to a crystal that really has none."], "caution": "Some of these results are doubtful; see the notes after them.", "structure": {"cell": {"a": 5.029, "c": 4.772}, "sites": [["Bi", "1a", 0, 0, 0], ["Co", "1d", "1/3", "2/3", 0.5], ["Ru", "1f", "2/3", "1/3", 0.5], ["O", "6l", 0.0054, 0.3737, 0.2796]], "relaxed_in": "r²SCAN+U (U = 2.3 eV on Co)", "starting_structure": "a calculated one from the Alexandria database"}, "values": {"band_gap_eV": 0.0, "sizes_of_the_largest_moments_within_atomic_spheres_μB": {"Ru": 1.45}}, "ground_state": {"method": "r²SCAN+U", "program": "dft", "energy_above_hull_meV_per_atom": 9, "band_gap_eV": 0.0, "band_gap_with_spin_orbit_eV": 0.0, "magnetic_order": "ferromagnetic"}, "notes_on_the_results": {"notes": ["Neither spin has a gap at the Fermi level in HSE06.", "HSE06's state is the lower of two that were found with the d or f orbitals filled differently, by 58 meV per atom.", "The remaining notes are on the crystal's structure and ground state.", "The crystal comes out as a metal with its U, which suits insulators: a U favours moments, and an order of charges or orbitals that would open a gap can be missed."]}, "run_times": {"this_property": ["HSE06 single point with band energies, 2 runs (9 atoms, 150 k-points, bands at 7 k-points, spin-polarised): 3.1 to 7.6 min each on 16 vCPUs (AMD EPYC).", "PBEsol+U single point, 6 runs (9 atoms, 3×3×3 k-mesh, spin-polarised): 7 to 8 s each on 4 vCPUs (AMD EPYC), summing to 46 s.", "PBEsol+U search for the lowest filling of the orbitals (9 atoms, 3×3×3 k-mesh, spin-polarised, light settings): 40 s on 4 vCPUs (AMD EPYC).", "Together these used 3.0 vCPU-hours."]}}